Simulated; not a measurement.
{"formula": "Zn2SiO4", "space_group": "Imma", "property": "band gap under pressure", "method": {"name": "r²SCAN, from cells of slightly less and more volume with the shape and atoms relaxed, at 0 K", "program": "dft", "known_error": "In our tests of r²SCAN on nine mostly stiff crystals without moments, the gap's dE/d ln V was on average 1.0 eV from the measured one and its dE/dP 7 meV per GPa, though a soft crystal's error per GPa can be many times that."}, "notes": ["The remaining notes are on the crystal's structure and ground state.", "A real form can lie above another if it is made at high pressure or temperature. DFT can also misrank two forms, as r²SCAN puts rutile above anatase, and hcp Co above bcc.", "The gap in r²SCAN is typically 20 to 30% too narrow, by our tests."], "caution": "The crystal's structure or ground state is in some doubt; see the notes after the results.", "structure": {"cell": {"a": 5.736, "b": 11.498, "c": 8.389}, "sites": [["Zn", "4a", 0, 0, 0], ["Zn", "4e", 0, 0.25, 0.0303], ["Zn", "8g", 0.25, 0.6258, 0.25], ["Si", "8h", 0, 0.1208, 0.3828], ["O", "4e", 0, 0.25, 0.285], ["O", "4e", 0, 0.25, 0.7852], ["O", "8h", 0, 0.012, 0.2571], ["O", "16j", 0.2367, 0.123, 0.4916]], "relaxed_in": "r²SCAN", "starting_structure": "a measured one from the Crystallography Open Database"}, "values": {"gap_slope_with_pressure_meV_per_GPa": 28.8, "gap_slope_with_log_volume_eV": -5.37, "least_direct_gap_slope_with_log_volume_eV": -5.01, "hydrostatic_bulk_modulus_GPa": 186}, "ground_state": {"method": "r²SCAN", "program": "dft", "energy_above_hull_meV_per_atom": 83, "band_gap_eV": 2.98, "magnetic_order": "none"}, "notes_on_the_results": {"notes": ["With 2% less and more volume (steps of 0.02 in ln V), and the shape and atoms relaxed, the pressure changes by +3.93 and −3.52 GPa, which is a bulk modulus of 186 GPa. Each 1% of volume changes a by 0.23%, b by 0.25% and c by 0.53%.", "The r²SCAN gap changes by +108 meV when squeezed and by −107 meV when stretched, so dE/d ln V is −5.37 eV and dE/dP is 28.8 meV per GPa.", "The least direct gap changes by +101 meV when squeezed and by −99 meV when stretched, so its dE/d ln V is −5.01 eV and its dE/dP is 26.9 meV per GPa.", "The remaining notes are on the crystal's structure and ground state.", "The crystal lies 83 meV per atom above another structure of this formula, a measured one (COD 9007627) in space group R-3."]}, "run_times": {"this_property": ["r²SCAN relaxation in a fixed cell, 6 runs (28 atoms, 160 k-points): from 15 s (2 steps) to 29 s (5 steps) on 16 vCPUs (AMD EPYC), summing to 2.1 min.", "r²SCAN single point with band energies, 3 runs (28 atoms, 32 k-points, bands at 37 k-points): 9 to 10 s each on 16 vCPUs (AMD EPYC), summing to 28 s.", "Together these used 41 vCPU-minutes."]}}